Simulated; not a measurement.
{"formula": "Ba3CrO6", "space_group": "Cmc2_1", "property": "vacancy", "of": {"defect": "Ba vacancy", "charge": 0}, "method": {"name": "r²SCAN supercell, relaxed in a fixed cell", "program": "dft", "known_error": "In 25 pure metals the vacancy's energy was 0.3 eV from the measured one on average and up to 1.1 eV off, and five vacancies other than O's in compounds with a gap were 0.2 to 1.1 eV too low; no alloy or metallic compound was checked, and of magnetic compounds only two oxides, whose O vacancies were 0.3 and 0.9 eV too high."}, "notes": ["Only the neutral defect was calculated, though in a crystal with a gap a charged one may cost less.", "An element's sites are numbered in the order in which the structure lists them."], "caution": "Some of these results are doubtful; see the notes after them.", "values": {"formation_energy_with_its_atom_put_in_its_element_eV": null, "element_as": null, "change_of_net_moment_muB": null}, "structure": {"cell": {"a": 10.083, "b": 12.743, "c": 6.285}, "sites": [["Ba", "4a", 0, 0.0964, 0], ["Ba", "8b", 0.206, 0.4017, 0.0157], ["Cr", "4a", 0, 0.3142, 0.5646], ["O", "4a", 0, 0.3038, 0.3037], ["O", "4a", 0, 0.4385, 0.6426], ["O", "8b", 0.1315, 0.2579, 0.6694], ["O", "8b", 0.1624, 0.0046, 0.2599]], "relaxed_in": "r²SCAN", "starting_structure": "a calculated one from the Alexandria database"}, "ground_state": {"method": "r²SCAN", "program": "dft", "energy_above_hull_meV_per_atom": 18, "magnetic_order": "none"}, "notes_on_the_results": {"notes": ["Those differ slightly, which adds to the error of any difference between the runs, and can by itself fail a check.", "Its energy isn't settled. Of the 34 atoms over 5.0 Å away, it moves 4 by more than the 0.5 Å that is allowed. The largest such move is O's 0.94 Å, so the supercell may be too small for it, or the crystal unstable. In a supercell of 60 atoms that repeats every 10.3 Å, the calculation gave 5.81 eV for the vacancy on Ba2, against bcc Ba (space group Im-3m). A lone vacancy's energy in this crystal may be very different, so nothing here counts as a value. A learned potential (PET-OMat) gave DFT its first guess. Four further starting structures for DFT, on one of the sites, had a new bond between two of the vacancy's anions. Those gave no clearly lower form.", "The remaining notes are on the crystal's structure and ground state.", "At its size, the gap in r²SCAN is typically 20 to 40% too narrow, by our tests, and can be under half the real one."]}, "run_times": {"this_property": ["The learned potential PET-OMat, relaxations of a supercell with a vacancy (59 atoms, 2 defect positions): 3.2 min on 16 vCPUs (AMD EPYC).", "r²SCAN relaxation in a fixed cell, 9 runs (8 k-points): from 28 s (60 atoms, 10 steps) to 8.6 min (59 atoms, spin-polarised, 21 steps) on 16 vCPUs, summing to 24 min.", "r²SCAN single point, 14 runs (59 atoms): from 22 s to 2.4 min (both of those: 8 k-points, spin-polarised) on 16 vCPUs, summing to 13 min.", "r²SCAN single point, 2 runs (20 atoms): 22 s (24 k-points) and 71 s (108 k-points) on 4 vCPUs (Intel Xeon).", "r²SCAN single point (59 atoms, 8 k-points, spin-polarised): 3.9 min on 16 vCPUs (Intel Xeon).", "Together these used 12 vCPU-hours.", "Its runs, timed or not, include those on the perfect crystal, but not any shared ones behind its element's energy."]}}